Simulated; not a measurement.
{"title": "A matched pair for the selective deposition of Ru: RuO₄, with BuCCH as the inhibitor, on Ru(0001) and on SiOCH", "precursor": "RuO₄ [ruthenium tetroxide]", "inhibitor": "BuCCH [1-hexyne]", "co-reactant": "H₂ [hydrogen]", "series": ["Selective deposition: RuO₄ [ruthenium tetroxide], after each inhibitor, on two surfaces. The first is bare Ru(0001), and the second is methylated amorphous SiO₂ (a model of SiOCH), with 2.8 Si–CH₃ and 1.4 OH per nm²"], "method": "Plane-wave PAW DFT, on periodic slabs. Learned potentials quenched any glass and proposed the poses and paths, and r²SCAN+rVV10 refined the lowest, so it gives the structures, bond lengths and charges. The other functionals' energies are single points on those structures, with hybrids only where the slab has a gap. A lower pose or path may exist, and only a few sorts of first reaction were searched. On a layer those were up to three sorts at what is left of the surface, and one attack on the inhibitor.", "known_errors": "Such calculations failed our test of whether they predict a measured selectivity. A kinetic rule, which we fixed beforehand, turned their energies into a call of growth on one surface, on the other, or with no selectivity. It was right for 22 of 50 published cases (44%), where always saying “no selectivity” is right for 25. Of the 25 selective cases it got 6 and had 3 backwards, and it called 9 of the other 25 selective. Where all the functionals agreed it was right for 19 of 38. On 24 further cases it got 11, as does that same guess. This tests the slabs, the energies and that rule together, and says nothing of any one energy's accuracy. The simpler comparisons of rates that are given here weren't tested themselves, and neither they nor the methods' agreement should be read as a forecast of whether or where a film grows. Each surface is one small, ideal patch, which is taken to stay as it is. A rate is that of the most reactive site that was found, however scarce, so a face with few such sites can seem as reactive as one with many. Steps, grain boundaries, dirt, later reactions, the precursor's decomposition in the gas and the growth of nuclei are left out, so a ratio of first steps' rates isn't a film's selectivity. This method's transition states missed our check against measurements: r²SCAN+rVV10 put 18 of 19, mostly of small molecules on silicon and metals, lower against the gas than experiments do, and was off by 0.38 eV on average (76% of their mean size, or 3.7 decades in a rate at 250 °C), and rev-vdW-DF2 by 0.30 eV (59%). A second check judged r²SCAN+rVV10's mean errors by pass marks that we fixed beforehand. Its measurements are mostly of small molecules, and its desorptions mostly of weakly bound ones, near 200 K. The 55 free-energy barriers to desorption from metals were 22% off, mostly too high, which passes, but is no better than guessing one value for all (rev-vdW-DF2 was 30% off, mostly too low, and misses). Without Au and Ag r²SCAN+rVV10's error is 32%, which would miss. The 31 on bare oxides and graphite were 18% off, which passes (rev-vdW-DF2 was 29% off, and misses). The 20 prefactors of desorption were 1.5 decades off, mostly too high, which only just passes, but is no better than guessing one value for all. The 16 free-energy barriers to a first reaction on metals were 26% off, mostly too low, which misses (rev-vdW-DF2 was 26% off, mostly too low, and misses). The 14 free-energy barriers to a layer's decomposition on metals were 51% off, mostly too high, which misses, and is no better than guessing one value for all (rev-vdW-DF2 was 50% off, and misses). The worst was four times too high, in a perfect layer that left its fragments no free site, and 3 more layers gave no value. The 10 chances that a precursor reacts at a collision were 4.2 decades off, too high in 8, which misses, and is no better than guessing one value for all (rev-vdW-DF2 was 4.0 decades off, too high in 8, and misses). About half of those references are our estimates from the dose that saturates a face, whereas the calculation is for its best site. The 12 chances that H₂ or CH₄ reacts at a collision with a metal were 1.6 decades off, too high in 12, which passes (rev-vdW-DF2 was 1.0 decades off, too high in 10, and passes). The 43 full layers' densities were 27% off, which misses. On metals the outcome was right for 42 of 43 molecules that react on heating, and 18 of 27 that leave whole, which misses. Another 5 of its slowest cases hadn't ended. No rate was checked for a precursor of Mo, Ru or Hf, on a native oxide, or for any precursor on a layer. The SiOCH slab may not be in its lowest form. ", "definitions": "Energies are electronic ones, in eV, with no zero-point term. A binding energy, a top and a reaction energy count from the surface and the molecule apart, and are negative where they lie lower. A reaction's top is its highest saddle, or what stands in for one, and its products may lie higher still. Its barrier is that top above the whole molecule's bound state, as it's given. No barrier was searched between that state and the gas or a path's start, so the desorption barrier is taken as the binding's size. A reaction's values are those of the site where its path was followed, and its product may lie lower at another. A table of the fastest reaction's rates takes each method's own fastest at each temperature. But on a layer each reaction's way in from the gas was followed too, and gives the top where it's the harder step. A layer's loss counts from the intact layer, with any co-reactant apart. It's that of one of the better-held molecules, so a weaker one may go sooner, and the last ones later. A method that has no value for it is given r²SCAN+rVV10's in the fates. Those and the uptakes are a freshly dosed layer's, before any co-reactant. A star marks what is bound to the surface, and ·H a molecule or ligand that has taken up a hydrogen.", "rates": {"about": "Rates are by transition-state theory, from each named method's energies on r²SCAN+rVV10's structures, with a value for each temperature. The spread is the range of the methods' logarithms. rev-vdW-DF2 and optB88-vdW are close kin, so their agreement shows little. Gases are ideal, with their translation, rigid rotation, symmetry number and spin. Calculated vibrations are r²SCAN+rVV10's harmonic ones, of the whole molecule and of the surface's light atoms that it engages. A small imaginary one counts as real, and any under 50 cm⁻¹ is raised to that. Vibrations from the clean face are r²SCAN+rVV10's harmonic ones for the same sort of state without the inhibitor, so they leave out any entropy that crowding takes. Estimated vibrations come from a rule of ours, which turns a gas's rigid motions into soft vibrations and is fitted to calculated ones, so their prefactors are only typical ones. On 919 calculated states, most of them outside that fit, it misses the free energy's thermal part by 12% on average (about 13-fold in a rate at 280 °C), and by far more with bulky ligands, so it's shifted to match a like calculated state where there is one. Every site is taken to cover 0.2 nm², to match the calculated one, to ignore its neighbours and to trap each molecule that strikes it while it's empty. Desorption follows from that by detailed balance. “At once” marks a constant over kT/h, about 10¹³ s⁻¹, where this theory fails and no spread is given. A reaction's rate is how fast an unreacted site is converted for good, if that were its only reaction. A product can fall back until its by-product leaves, or until a further step uses it up, which is assumed to take a second. Only the time that a site spends unreacted is counted, unless a reaction's note says otherwise, so a rate can exceed that step's. A layer's group that leaves as a molecule counts as lost only once it's in the gas. An H atom that splits off an arriving molecule on a metal is assumed not to return. The rate includes the wait for a molecule, so it can't exceed the collisions, and methods that all reach that limit may still differ on the barrier. Tunnelling, other conformers and a weakly bound molecule's free gliding are left out, so the spread isn't the whole error. These are single steps on an ideal face, and not rates of growth.", "celsius": [150, 250, 350], "pressures_Pa": {"precursor": 10, "inhibitor": 100, "co-reactant": 100}}, "surfaces": {"Ru(0001)": {"is": "bare Ru(0001)", "work_function_eV": {"r²SCAN+rVV10": 5.15}}, "SiOCH": {"is": "methylated amorphous SiO₂ (a model of SiOCH), with 2.8 Si–CH₃ and 1.4 OH per nm²", "note": "This is one patch of 1.5 nm² of one glass, whose sites differ from each other and from other patches'. It has strained small rings, and hollows about 5 Å deep. Its methyls are all on top, where a real low-k film also has them inside, and often pores.", "slab's_band_edges_from_the_vacuum_eV": {"r²SCAN+rVV10": {"highest_filled": -7.73, "lowest_empty": -1.43}, "HSE06-D3(BJ)": {"highest_filled": -8.57, "lowest_empty": -1.24}}}}, "precursor_on_the_clean_surfaces": {"Ru(0001)": {"cell": "1.01 nm², 64 atoms before the gas, 3×3 k-points and 540 eV", "doubts": ["Some of these results are doubtful; see the notes after them."], "whole_molecule": {"shortest_distances_Å": {"its O to the face's Ru": 2.13, "its Ru to the face's Ru": 2.78}, "its_most_stretched_bond": "Ru–O, by 17%", "bader_charge_of_the_bound_molecule_e": -1.9, "binding_energy_eV": {"r²SCAN+rVV10": -4.76, "rev-vdW-DF2": -4.09, "optB88-vdW": -4.15, "spread": "0.67 eV (14%)"}, "vibrations": "calculated", "desorption": {"log10_prefactor_per_second_at_250_C": 16.8, "log10_rate_constant_per_second": {"r²SCAN+rVV10": [-39.2, -28.5, -21.2], "rev-vdW-DF2": [-31.1, -21.9, -15.7], "optB88-vdW": [-31.9, -22.5, -16.2], "spread": [8.1, 6.6, 5.5]}}}, "fastest_reaction_by_r²SCAN+rVV10_at_250_C": {"equation": "RuO₄ → RuO₃* + O*", "doubts": ["Some of these results are doubtful; see the notes after them."], "sort": "scission of its Ru–O bond", "lengths_at_its_top_Å": {"Ru–O, parting": 2.31}, "bader_charge_of_the_gas's_atoms_at_its_end_e": -2.4, "reaction_energy_eV": {"r²SCAN+rVV10": -5.64, "rev-vdW-DF2": -4.83, "optB88-vdW": -4.86, "spread": "0.81 eV (14%)"}, "vibrations": "calculated", "notes_on_the_results": {"doubts": ["One of its bonds parts where no saddle was located, so its saddle is that of another stage.", "Its reaction energy is that of a lower form of the product, to which no way was calculated."]}}, "notes_on_the_results": {"doubts": ["The search for poses also met a reacted state (RuO₄ → RuO₂* + O* + O*) at about -6.7 eV in r²SCAN+rVV10, below the bound molecule and every product on the surface that is given. No path to it is given, so the molecule may be held more firmly than these values and rates suggest.", "One of its paths starts from a minimum at about -5.3 eV in r²SCAN+rVV10, which lies below the bound molecule but wasn't counted as whole. A molecule that settles there is held more firmly, and may face higher barriers, than is given."]}}, "SiOCH": {"cell": "1.45 nm², 109 atoms before the gas, 1×1 k-points and 540 eV", "doubts": ["Some of these results are doubtful; see the notes after them."], "whole_molecule": {"shortest_distances_Å": {"its O to the face's H": 2.04}, "bader_charge_of_the_bound_molecule_e": -0.03, "binding_energy_eV": {"r²SCAN+rVV10": -0.6, "rev-vdW-DF2": -0.48, "optB88-vdW": -0.69, "HSE06-D3(BJ)": -0.7, "ωB97M-V": -0.58, "spread": "0.22 eV (37%)"}, "vibrations": "calculated", "desorption": {"log10_prefactor_per_second_at_250_C": 15.4, "log10_rate_constant_per_second": {"r²SCAN+rVV10": [9.5, 10.7, 11.4], "rev-vdW-DF2": [11.0, 11.9, 12.5], "optB88-vdW": [8.5, 9.8, 10.7], "HSE06-D3(BJ)": [8.4, 9.8, 10.6], "ωB97M-V": [9.8, 10.9, 11.6], "spread": [2.6, 2.1, 1.9]}}}, "fastest_reaction_by_r²SCAN+rVV10_at_250_C": {"equation": "C–H* + RuO₄ → C–(RuO₄·H)*", "doubts": ["Some of these results are doubtful; see the notes after them."], "sort": "addition of the face's C–H to two of its oxo ligands", "lengths_at_its_top_Å": {"C–H, parting": 1.49, "H–O, forming": 1.12, "O–C, forming": 2.27}, "bader_charge_of_the_gas's_atoms_at_its_end_e": -1.21, "reaction_energy_eV": {"r²SCAN+rVV10": -1.36, "rev-vdW-DF2": -1.07, "optB88-vdW": -1.23, "HSE06-D3(BJ)": -2.16, "ωB97M-V": -2.54, "spread": "1.47 eV (108%)"}, "vibrations": "calculated", "log10_prefactor_per_second_at_250_C": 11.5, "notes_on_the_results": {"doubts": ["Its reaction energy is that of a lower form of the product, to which no way was calculated."]}}, "other_reactions": [{"equation": "O–H* + RuO₄ → O–RuO₃(OH)*", "r²SCAN+rVV10": {"reaction_energy_eV": 0.54}, "notes_on_the_results": {"doubts": ["At 250 °C its product mostly falls back."]}}], "notes_on_the_results": {"doubts": ["The search for poses also met a reacted state at about -1.7 eV in r²SCAN+rVV10, below the bound molecule and every product on the surface that is given. No path to it is given, so the molecule may be held more firmly than these values and rates suggest."]}}}, "inhibitor_on_the_clean_surfaces": {"Ru(0001)": {"cell": "1.01 nm², 64 atoms before the gas, 3×3 k-points and 510 eV", "whole_molecule": {"shortest_distances_Å": {"its C to the face's Ru": 2.13}, "its_most_stretched_bond": "C–C, by 19%", "bader_charge_of_the_bound_molecule_e": -0.67, "binding_energy_eV": {"r²SCAN+rVV10": -3.71, "rev-vdW-DF2": -3.35, "optB88-vdW": -3.19, "spread": "0.52 eV (14%)"}, "vibrations": "calculated", "desorption": {"log10_prefactor_per_second_at_250_C": 19.0, "log10_rate_constant_per_second": {"r²SCAN+rVV10": [-25.0, -16.6, -10.9], "rev-vdW-DF2": [-20.8, -13.1, -8.0], "optB88-vdW": [-18.8, -11.6, -6.7], "spread": [6.2, 5.0, 4.2]}}}, "fastest_reaction_by_r²SCAN+rVV10_at_250_C": {"equation": "BuCCH → C₆H₉* + H*, by C–H scission", "doubts": ["Some of these results are doubtful; see the notes after them."], "sort": "scission of its C–H bond", "lengths_at_its_top_Å": {"C–H, parting": 1.57}, "bader_charge_of_the_gas's_atoms_at_its_end_e": -1.05, "reaction_energy_eV": {"r²SCAN+rVV10": -3.86, "rev-vdW-DF2": -3.42, "optB88-vdW": -3.21, "spread": "0.65 eV (17%)"}, "vibrations": "calculated", "log10_prefactor_per_second_at_250_C": 13.3, "notes_on_the_results": {"doubts": ["By r²SCAN+rVV10 at 250 °C its H could return within a second, so its rate holds only if that H is carried off."]}}}}, "inhibitor_layers": {"Ru(0001)": {"form": "a layer of C₆H₉ from BuCCH, held by C–Ru bonds (BuCCH → C₆H₉* + ½ H₂)", "molecules_in_the_cell": 10, "molecules_per_nm2": 6.3, "height_Å": 7.8, "bonds_to_the_face": {"C–Ru": {"for_each_molecule": 5.0, "mean_Å": 2.12}}, "share_of_the_face_hidden_from_above": 1.0, "widest_opening_from_above_Å": 0.1, "widest_opening_with_one_missing_Å": 1.7, "energy_of_adding_the_first_eV": {"r²SCAN+rVV10": -3.19, "rev-vdW-DF2": -2.88, "optB88-vdW": -2.74, "spread": "0.45 eV (14%)"}, "loss_by_H₂": {"equation": "C₆H₉* + H₂ → BuCCH + H*", "doubts": ["Some of these results are doubtful; see the notes after them."], "reaction_energy_with_the_by_product_in_the_gas_eV": {"r²SCAN+rVV10": 1.53, "rev-vdW-DF2": 1.33, "optB88-vdW": 1.45, "spread": "0.20 eV (13%)"}, "vibrations": "calculated", "log10_rate_per_molecule_per_second": {"r²SCAN+rVV10": [-11.5, -8.6, -6.5], "rev-vdW-DF2": [-12.2, -9.1, -7.0], "optB88-vdW": [-12.8, -9.6, -7.4], "spread": [1.3, 1.0, 0.9]}, "notes_on_the_results": {"doubts": ["A stretch of its way has no located saddle, and a higher one may lie there.", "The layer is crowded, in that its weakest molecule gains 1.3 eV less than a lone one in r²SCAN+rVV10. Any one molecule's loss can relieve that, so a fast loss may only thin the layer."]}}}, "SiOCH": {"no_layer": "No layer was built, since by r²SCAN+rVV10 the whole molecule leaves within a second even at 100 °C, and no reaction that was found would leave a lasting product within an hour at 1 kPa and up to 400 °C."}}, "precursor_on_a_full_layer": {"Ru(0001)": {"cell": "1.57 nm², with 250 atoms in the slab and its layer, 2×2 k-points and a cutoff of 540 eV", "doubts": ["Some of these results are doubtful; see the notes after them."], "whole_molecule": {"shortest_distances_Å": {"its Ru to an inhibitor's H": 3.04}, "height_of_its_Ru_above_the_undisturbed_layer's_highest_heavy_atom_Å": 2.5, "bader_charge_of_the_bound_molecule_e": -0.43, "binding_energy_eV": {"r²SCAN+rVV10": -0.82, "rev-vdW-DF2": -0.7, "optB88-vdW": -0.88, "spread": "0.18 eV (22%)"}, "vibrations": "estimated", "desorption": {"log10_prefactor_per_second_at_250_C": 15.4, "log10_rate_constant_per_second": {"r²SCAN+rVV10": [6.9, 8.6, 9.6], "rev-vdW-DF2": [8.4, 9.7, 10.6], "optB88-vdW": [6.3, 8.1, 9.2], "spread": [2.1, 1.6, 1.4]}}}, "fastest_reaction_by_r²SCAN+rVV10_at_250_C": {"equation": "[C₆H₈]H* + RuO₄ → [C₆H₈]ORuO₂(OH)*, where the inhibitor's group is in square brackets", "doubts": ["Some of these results are doubtful; see the notes after them."], "sort": "an attack at a C–H bond of the inhibitor's, whose carbon is bonded to C", "lengths_at_its_top_Å": {"C–H, parting": 1.49, "H–O, forming": 1.1, "C–O, forming": 2.27}, "vibrations": "estimated", "log10_prefactor_per_second_at_250_C": 10.9, "notes_on_the_results": {"doubts": ["Its saddle wasn't followed down to the reactants and the products."]}}, "notes_on_the_results": {"doubts": ["The bound precursor is partly or wholly an ion, with no bond to the face or the layer. Such ions repel, so this binding holds only for about one to a cell, and doesn't show that they would fill the sites. No hybrid checked that transfer of charge, which semilocal functionals tend to overstate."]}}}, "precursor_on_a_layer_with_one_molecule_missing": {"Ru(0001)": {"cell": "1.57 nm², with 235 atoms in the slab and its layer, 2×2 k-points and a cutoff of 540 eV", "doubts": ["Some of these results are doubtful; see the notes after them."], "whole_molecule": {"shortest_distances_Å": {"its Ru to an inhibitor's H": 3.14}, "height_of_its_Ru_above_the_undisturbed_layer's_highest_heavy_atom_Å": 1.9, "bader_charge_of_the_bound_molecule_e": -0.43, "binding_energy_eV": {"r²SCAN+rVV10": -0.84, "rev-vdW-DF2": -0.7, "optB88-vdW": -0.87, "spread": "0.17 eV (20%)"}, "vibrations": "estimated", "desorption": {"log10_prefactor_per_second_at_250_C": 15.4, "log10_rate_constant_per_second": {"r²SCAN+rVV10": [6.8, 8.4, 9.5], "rev-vdW-DF2": [8.4, 9.7, 10.6], "optB88-vdW": [6.3, 8.1, 9.2], "spread": [2.1, 1.6, 1.4]}}}, "notes_on_the_results": {"doubts": ["The whole precursor binds more strongly once it has entered between the inhibitors, which is listed as a reaction.", "The bound precursor is partly or wholly an ion, with no bond to the face or the layer. Such ions repel, so this binding holds only for about one to a cell, and doesn't show that they would fill the sites. No hybrid checked that transfer of charge, which semilocal functionals tend to overstate."]}}}, "comparison": {"about": "These are calculated steps on ideal slabs, and no forecast of whether or where a film grows, even where the methods agree. A rule that we built on such steps called 22 of 50 published cases of selective deposition rightly (44%), where always saying “no selectivity” gets 25. What follows comes from the same states as the rates above. The precursor's uptake is how often an empty site gains it for at least a second. Where the bound molecule stays that long, every collision is assumed to count, less any that a calculated saddle before that state turns back. Otherwise it's the collisions times the chance of its likeliest reaction that leaves its central atom there. It has a range where a product can fall back or carry that atom off, or where the whole molecule, if it ignored its neighbours, would fill most sites but leaves within a second, as the further step that uses that state up takes a second or no time. Where r²SCAN+rVV10 has a by-product leave within that second, its calculated exit is the further step, and gives no range. By our own criterion the inhibitor stays where a lone molecule takes the layer's form within 100 s at 100 Pa, and then can't return to the gas within a second. A form that loses an H to a metal, or an acidic one to a bare metallic nitride's N or a metal's adsorbed O (whose hop to the metal is assumed), stays instead unless it's over 0.2 eV uphill in free energy, with that H adsorbed or gone as H₂ at 0.1 Pa, and always where we lack the H's energy. The layer is then taken to be complete, unless heat removes one of its molecules, or takes one over the top of a scission on a metal (other than a β hydrogen's), within a second, which may only thin it, and the precursor then has no rate. Nor has it where a form that wouldn't last crosses such a top, or loses one of two fragments other than H, sooner than it returns to the gas. Otherwise, where no form stays the surface is taken to be clean, though a few molecules may still break there, and where only another form does, whose layer wasn't calculated, the precursor has no rate. A layer is full by our own cut-off on what a further molecule gains, and a missing molecule's site is as it was before the inhibitor came. Further bonds, cross-links and reactions of a molecule's leftover ligands are left out, and only a few sorts of loss were searched. A form that has given off a by-product is assumed not to return, though on a hydroxylated oxide it might, by taking a neighbouring OH's proton.", "the_inhibitor's_fate": {"Ru(0001)": {"note": "These leave out its decomposition, which has no calculated rate.", "r²SCAN+rVV10": ["stays unless it decomposes", "stays unless it decomposes", "stays unless it decomposes"], "rev-vdW-DF2": ["stays unless it decomposes", "stays unless it decomposes", "stays unless it decomposes"], "optB88-vdW": ["stays unless it decomposes", "stays unless it decomposes", "stays unless it decomposes"]}, "SiOCH": {"r²SCAN+rVV10": ["reacts too slowly to stay", "reacts too slowly to stay", "reacts too slowly to stay"], "rev-vdW-DF2": ["reacts too slowly to stay", "reacts too slowly to stay", "reacts too slowly to stay"], "optB88-vdW": ["reacts too slowly to stay", "reacts too slowly to stay", "reacts too slowly to stay"], "HSE06-D3(BJ)": ["reacts too slowly to stay", "reacts too slowly to stay", "reacts too slowly to stay"], "ωB97M-V": ["reacts too slowly to stay", "reacts too slowly to stay", "reacts too slowly to stay"]}}, "log10_of_the_precursor's_uptake_on_Ru(0001)_over_that_on_SiOCH": {"without the inhibitor": {"r²SCAN+rVV10": [13.2, 11.5, 10.2], "rev-vdW-DF2": [13.8, 11.9, 10.6], "optB88-vdW": [12.0, 10.5, 9.5], "spread": [1.8, 1.4, 1.1]}}, "at_250_C": {"the inhibitor": "By r²SCAN+rVV10, on Ru(0001) the inhibitor stays unless it decomposes, and on SiOCH it reacts too slowly to stay. On Ru(0001) no rate is given for the layer's loss by heat. The film's own surface is like Ru(0001), so in this model further doses of the inhibitor would fare on the film as they do there.", "without the inhibitor": "By r²SCAN+rVV10, on Ru(0001) the precursor binds by 4.8 eV and stays, and is assumed to be taken up at every collision, which is an upper limit, as any barrier on its way in is left out. On SiOCH the precursor is taken up by reacting (C–H* + RuO₄ → C–(RuO₄·H)*), at about 10^-7 s⁻¹. On SiOCH a reaction whose path wasn't found could be faster. Its calculated uptake is at least tenfold faster on Ru(0001) by all 3 methods."}}, "run_times": {"about": "Measured hours of all the calculations that this pair draws on, most of which other records share. A card is a GPU.", "programs": ["dft", "dft", "PET-MAD-S 1.6.0", "dft-python", "simple-dftd3 1.7"], "r²SCAN+rVV10": {"core_hours": 2305.43}, "rev-vdW-DF2": {"core_hours": 341.07}, "optB88-vdW": {"core_hours": 352.48}, "HSE06-D3(BJ)": {"core_hours": 1.5, "card_hours": 0.1}, "ωB97M-V": {"core_hours": 5.07, "card_hours": 0.22}, "searches, and other runs": {"core_hours": 587.63, "card_hours": 0.24}}}